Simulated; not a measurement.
{"formula": "Cu2Ag2Au7", "space_group": "Imm2", "property": "orbital make-up of the electronic states", "method": {"name": "r²SCAN, with Löwdin's projections of the states", "program": "our DFT code", "known_error": "In our tests on 61 crystals, our DFT code and VASP agreed within 0.05 eV on a centre and 1 point on a share nine times in ten, but another choice of orbitals often changes a share by 10 to 60% of itself, and typically moves a centre by 0.1 eV, or by 0.3 for an early metal's d and 0.7 for a metal's p."}, "notes": ["Our DFT code projects the states on free atoms' orbitals, made orthogonal by Löwdin's method, and our own script averages over energy, so counts and shares are approximate.", "A shell's centre is the mean energy of the middle 80% of its filled states, over all its element's atoms, and its marks are the means around their 10% and 90% points. Its count includes its share of the bonds, so a formally empty shell has one too.", "Energies are from the Fermi level, and states are counted down to −12 eV. A shell may have gaps between its marks, so its centre is a mean and needn't be a level. Weight in a distant band can pull a mark far out, and the centre too.", "Densities of states are of both spins, and are converged to about 5%, except beside narrow peaks and in dips. Those at the Fermi level are averaged over about 0.1 eV, so beside a steep edge they take in its tail.", "These states are calculated without spin–orbit coupling, which would split Au 5d."], "caution": "Some of these results are doubtful; see the notes after them.", "structure": {"cell": {"a": 4.436, "b": 12.163, "c": 6.914}, "sites": [["Cu", "2a", 0, 0, 0], ["Cu", "2b", 0, 0.5, 0.1842], ["Ag", "4d", 0, 0.2046, 0.1893], ["Au", "2a", 0, 0, 0.3926], ["Au", "4d", 0, 0.1449, 0.7118], ["Au", "4d", 0, 0.3607, 0.9022], ["Au", "4d", 0, 0.3752, 0.4852]], "relaxed_in": "r²SCAN", "starting_structure": "a calculated one from the Alexandria database"}, "values": {"filled_shells": {"Cu 3d": {"electrons_per_atom": 9.8, "centre_eV": -2.33, "lower_mark_eV": -4.3, "upper_mark_eV": -1.7}, "Ag 4d": {"electrons_per_atom": 9.9, "centre_eV": -4.62, "lower_mark_eV": -6.2, "upper_mark_eV": -2.7}, "Au 5d": {"electrons_per_atom": 9.8, "centre_eV": -4.27, "lower_mark_eV": -6.1, "upper_mark_eV": -2.3}}, "states_at_the_fermi_level_per_eV_per_atom": 0.26, "mean_states_per_eV_per_atom_in_ranges_from_the_fermi_level": {"−1.5 to 0 eV": 0.3, "−0.3 to 0 eV": 0.27, "0 to 0.3 eV": 0.27, "0 to 1.5 eV": 0.27}, "shares_at_the_fermi_level_percent": {"Au 5d": 18, "Cu 3d": 7, "Ag 4d": 3, "the rest": 72}, "states_at_the_fermi_level_per_eV_per_atom_of_its_element": {"Cu 3d": 0.1, "Ag 4d": 0.049, "Au 5d": 0.074}}, "ground_state": {"method": "r²SCAN", "program": "our DFT code", "energy_above_hull_meV_per_atom": 84, "magnetic_order": "none"}, "notes_on_the_results": {"notes": ["Within 1.5 eV of the Fermi level the density of states, per eV and atom and averaged over about 0.1 eV, is highest (0.53) at the lower end of that range. Within 1.5 eV of the Fermi level it is lowest (0.23) at the upper end of that range.", "The rest of the states lies in shells that aren't named, such as most elements' outer s, or in no orbital, as between the atoms. At the Fermi level it is so large that the named shells are a poor description. Most metals' empty p shells aren't projected on, so their neighbours' counts and shares take in part of that weight."]}, "run_times": {"this_property": ["Our DFT code, r²SCAN single point with density of states (11 atoms, 9×9×9 k-mesh, 16×16×16 k-mesh for the density of states): 4.6 min on 16 vCPUs (Intel Xeon)."]}}